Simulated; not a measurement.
{"series": "Ions by the loss of H from MH(chd), in the gas", "what_changes": "the central atom, M", "about": "These values are gathered from the members' own records, and the series may have further members that aren't given here. A pair of members is compared in the methods that have both. The methods disagree on it if two put it in opposite orders, each by more than any stated margin, and it's otherwise too close to tell if one is within that margin. Signs are counted likewise. A percentage is null where the mean size is within the margin. Agreement between methods doesn't show that they're right.", "quantities": [{"quantity": "the threshold at 0 K of dissociative attachment, with the electron on what is lost, in eV", "methods_and_checks": ["A threshold is the least energy that an electron has to bring for the parts at rest, with no barrier or resonance calculated, and a negative one means that the step gives out energy. Single points in PySCF, in a triple-zeta basis with diffuse functions (quadruple zeta for CCSD(T)), on ωB97X-D3(BJ) structures, with a shared spin–orbit shift and, unless the value is vertical, zero-point energy. A member may never have been made. Each ion has the lowest form that any start reached. Other isomers weren't searched for, and may lie lower. Thresholds of attachment aren't checked against measurements."], "members": [{"member": "e⁻ + CoH(chd) → Co(chd) + H⁻", "note": "The methods disagree on the spin of Co(chd): the doublet is lower in B2GP-PLYP-D3(BJ), by up to 0.10 eV. The relaxed Co(chd) is taken as the quartet in every method. In the reference determinant of CCSD(T), CoH(chd) is a mixture of spins (⟨S²⟩ is 2.37, against 2.00 for a pure triplet), which makes CCSD(T) and B2GP-PLYP-D3(BJ) less sure. Its own record has more doubts.", "ωB97M-V": 2.49, "PBE0-D3(BJ)": 2.43, "r²SCAN-D4": 2.44, "B2GP-PLYP-D3(BJ)": 2.59, "CCSD(T)": 2.42}, {"member": "e⁻ + RhH(chd) → Rh(chd) + H⁻", "ωB97M-V": 2.19, "PBE0-D3(BJ)": 2.32, "r²SCAN-D4": 2.42, "B2GP-PLYP-D3(BJ)": 2.58, "CCSD(T)": 2.38}, {"member": "e⁻ + IrH(chd) → Ir(chd) + H⁻", "ωB97M-V": 3.05, "PBE0-D3(BJ)": 3.12, "r²SCAN-D4": 3.04, "B2GP-PLYP-D3(BJ)": 3.22, "CCSD(T)": 3.03}], "agreement": {"margin": 0.05, "all methods": {"on_each_member's_sign": {"agree": 3, "disagree": 0}, "on_each_pair's_order": {"agree": 2, "disagree": 0, "too_close_to_tell": 1}}, "PBE0-D3(BJ) against ωB97M-V": {"on_each_member's_sign": {"agree": 3, "disagree": 0}, "on_each_pair's_order": {"agree": 3, "disagree": 0}, "mean_difference": 0.0467, "mean_absolute_difference_as_percent_of_the_mean_size": 3.4, "mean_absolute_difference_in_changes_between_members_as_percent_of_their_mean_size": 22.1}, "r²SCAN-D4 against ωB97M-V": {"on_each_member's_sign": {"agree": 3, "disagree": 0}, "on_each_pair's_order": {"agree": 2, "disagree": 0, "too_close_to_tell": 1}, "mean_difference": 0.0567, "mean_absolute_difference_as_percent_of_the_mean_size": 3.8, "mean_absolute_difference_in_changes_between_members_as_percent_of_their_mean_size": 32.6}, "B2GP-PLYP-D3(BJ) against ωB97M-V": {"on_each_member's_sign": {"agree": 3, "disagree": 0}, "on_each_pair's_order": {"agree": 2, "disagree": 0, "too_close_to_tell": 1}, "mean_difference": 0.22, "mean_absolute_difference_as_percent_of_the_mean_size": 8.5, "mean_absolute_difference_in_changes_between_members_as_percent_of_their_mean_size": 33.7}, "CCSD(T) against ωB97M-V": {"on_each_member's_sign": {"agree": 3, "disagree": 0}, "on_each_pair's_order": {"agree": 2, "disagree": 0, "too_close_to_tell": 1}, "mean_difference": 0.0333, "mean_absolute_difference_as_percent_of_the_mean_size": 3.6, "mean_absolute_difference_in_changes_between_members_as_percent_of_their_mean_size": 30.2}}}, {"quantity": "the threshold at 0 K of dissociative ionisation, in eV", "methods_and_checks": ["A threshold is the least energy that an electron has to bring for the parts at rest, with no barrier or resonance calculated, and a negative one means that the step gives out energy. Single points in PySCF, in a triple-zeta basis with diffuse functions (quadruple zeta for CCSD(T)), on ωB97X-D3(BJ) structures, with a shared spin–orbit shift and, unless the value is vertical, zero-point energy. A member may never have been made. Each ion has the lowest form that any start reached. Other isomers weren't searched for, and may lie lower. The check that follows covers only the members that are marked as within it. On 16 measured thresholds of dissociative ionisation (of halomethanes, three hydrides and three carbonyls), ωB97M-V is off by a mean of 0.25 eV (2.1%), which passes the limit of 3% that was set beforehand, as do its trends."], "members": [{"member": "e⁻ + CoH(chd) → Co(chd)⁺ + H + 2 e⁻", "note": "In the reference determinant of CCSD(T), CoH(chd) is a mixture of spins (⟨S²⟩ is 2.37, against 2.00 for a pure triplet), which makes CCSD(T) and B2GP-PLYP-D3(BJ) less sure.", "ωB97M-V": 8.78, "PBE0-D3(BJ)": 8.82, "r²SCAN-D4": 9.15, "B2GP-PLYP-D3(BJ)": 8.25, "CCSD(T)": 8.93}, {"member": "e⁻ + RhH(chd) → Rh(chd)⁺ + H + 2 e⁻", "ωB97M-V": 8.76, "PBE0-D3(BJ)": 8.67, "r²SCAN-D4": 8.83, "B2GP-PLYP-D3(BJ)": 8.68, "CCSD(T)": 8.82}, {"member": "e⁻ + IrH(chd) → Ir(chd)⁺ + H + 2 e⁻", "ωB97M-V": 9.79, "PBE0-D3(BJ)": 9.72, "r²SCAN-D4": 9.89, "B2GP-PLYP-D3(BJ)": 9.7, "CCSD(T)": 9.84}], "agreement": {"margin": 0.05, "all methods": {"on_each_member's_sign": {"agree": 3, "disagree": 0}, "on_each_pair's_order": {"agree": 2, "disagree": 1}}, "PBE0-D3(BJ) against ωB97M-V": {"on_each_member's_sign": {"agree": 3, "disagree": 0}, "on_each_pair's_order": {"agree": 2, "disagree": 0, "too_close_to_tell": 1}, "mean_difference": -0.04, "mean_absolute_difference_as_percent_of_the_mean_size": 0.7, "mean_absolute_difference_in_changes_between_members_as_percent_of_their_mean_size": 12.6}, "r²SCAN-D4 against ωB97M-V": {"on_each_member's_sign": {"agree": 3, "disagree": 0}, "on_each_pair's_order": {"agree": 2, "disagree": 0, "too_close_to_tell": 1}, "mean_difference": 0.18, "mean_absolute_difference_as_percent_of_the_mean_size": 2.0, "mean_absolute_difference_in_changes_between_members_as_percent_of_their_mean_size": 29.1}, "B2GP-PLYP-D3(BJ) against ωB97M-V": {"on_each_member's_sign": {"agree": 3, "disagree": 0}, "on_each_pair's_order": {"agree": 2, "disagree": 0, "too_close_to_tell": 1}, "mean_difference": -0.233, "mean_absolute_difference_as_percent_of_the_mean_size": 2.6, "mean_absolute_difference_in_changes_between_members_as_percent_of_their_mean_size": 43.7}, "CCSD(T) against ωB97M-V": {"on_each_member's_sign": {"agree": 3, "disagree": 0}, "on_each_pair's_order": {"agree": 2, "disagree": 0, "too_close_to_tell": 1}, "mean_difference": 0.0867, "mean_absolute_difference_as_percent_of_the_mean_size": 1.0, "mean_absolute_difference_in_changes_between_members_as_percent_of_their_mean_size": 9.7}}}, {"quantity": "the threshold at 0 K of dissociative attachment, with the electron on what remains, in eV", "methods_and_checks": ["A threshold is the least energy that an electron has to bring for the parts at rest, with no barrier or resonance calculated, and a negative one means that the step gives out energy. Single points in PySCF, in a triple-zeta basis with diffuse functions (quadruple zeta for CCSD(T)), on ωB97X-D3(BJ) structures, with a shared spin–orbit shift and, unless the value is vertical, zero-point energy. A member may never have been made. Each ion has the lowest form that any start reached. Other isomers weren't searched for, and may lie lower. Thresholds of attachment aren't checked against measurements."], "members": [{"member": "e⁻ + CoH(chd) → Co(chd)⁻ + H", "note": "The methods disagree on the spin of Co(chd)⁻: the triplet is lower in ωB97M-V, by up to 0.06 eV. The relaxed Co(chd)⁻ is taken as the quintet in every method. In the reference determinant of CCSD(T), CoH(chd) is a mixture of spins (⟨S²⟩ is 2.37, against 2.00 for a pure triplet), which makes CCSD(T) and B2GP-PLYP-D3(BJ) less sure.", "ωB97M-V": 2.76, "PBE0-D3(BJ)": 2.5, "r²SCAN-D4": 2.61, "B2GP-PLYP-D3(BJ)": 2.44, "CCSD(T)": 2.57}, {"member": "e⁻ + RhH(chd) → Rh(chd)⁻ + H", "note": "In the reference determinant of B2GP-PLYP-D3(BJ), Rh(chd)⁻ is a mixture of spins (⟨S²⟩ is 2.18, against 2.00 for a pure triplet), which makes B2GP-PLYP-D3(BJ) less sure.", "ωB97M-V": 2.66, "PBE0-D3(BJ)": 2.45, "r²SCAN-D4": 2.48, "B2GP-PLYP-D3(BJ)": 2.75, "CCSD(T)": 2.53}, {"member": "e⁻ + IrH(chd) → Ir(chd)⁻ + H", "ωB97M-V": 3.12, "PBE0-D3(BJ)": 3.02, "r²SCAN-D4": 2.99, "B2GP-PLYP-D3(BJ)": 3.08, "CCSD(T)": 3.02}], "agreement": {"margin": 0.05, "all methods": {"on_each_member's_sign": {"agree": 3, "disagree": 0}, "on_each_pair's_order": {"agree": 2, "disagree": 1}}, "PBE0-D3(BJ) against ωB97M-V": {"on_each_member's_sign": {"agree": 3, "disagree": 0}, "on_each_pair's_order": {"agree": 2, "disagree": 0, "too_close_to_tell": 1}, "mean_difference": -0.19, "mean_absolute_difference_as_percent_of_the_mean_size": 6.7, "mean_absolute_difference_in_changes_between_members_as_percent_of_their_mean_size": 34.8}, "r²SCAN-D4 against ωB97M-V": {"on_each_member's_sign": {"agree": 3, "disagree": 0}, "on_each_pair's_order": {"agree": 3, "disagree": 0}, "mean_difference": -0.153, "mean_absolute_difference_as_percent_of_the_mean_size": 5.4, "mean_absolute_difference_in_changes_between_members_as_percent_of_their_mean_size": 10.9}, "B2GP-PLYP-D3(BJ) against ωB97M-V": {"on_each_member's_sign": {"agree": 3, "disagree": 0}, "on_each_pair's_order": {"agree": 2, "disagree": 1}, "mean_difference": -0.09, "mean_absolute_difference_as_percent_of_the_mean_size": 5.3, "mean_absolute_difference_in_changes_between_members_as_percent_of_their_mean_size": 89.1}, "CCSD(T) against ωB97M-V": {"on_each_member's_sign": {"agree": 3, "disagree": 0}, "on_each_pair's_order": {"agree": 2, "disagree": 0, "too_close_to_tell": 1}, "mean_difference": -0.14, "mean_absolute_difference_as_percent_of_the_mean_size": 4.9, "mean_absolute_difference_in_changes_between_members_as_percent_of_their_mean_size": 19.6}}}]}